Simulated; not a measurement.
{"formula": "Ta2PtAl3", "space_group": "R-3m", "property": "relaxed structure and formation energy", "method": {"name": "r²SCAN", "program": "dft", "known_error": "On alloys and other crystals with few anions or none in our tests, it missed measured formation enthalpies by 0.05 eV per atom and volumes by 1.5% on average. Its competing phases and elements may have used one too. Put on one zero, their energies agreed within 0.13 meV per atom in nine of ten, but about one magnetic run in fifty ended in another state."}, "notes": ["A learned potential took the relaxation's first steps, and DFT finished it. No distortion of lower symmetry was looked for, except any that an order of spins or orbitals brings, so the crystal may be unstable against one.", "The values with spin–orbit coupling rest on a further run, with no atom moved. All the others leave it out.", "The hull is built from a list of measured and predicted phases of these elements, in the same method. Most of those were relaxed by a learned potential and then loosely by DFT, which in a few left the potential's cell as it was.", "In our tests the cohesive energies of 22 transition metals missed by 0.4 eV per atom on average, and a compound carries its elements' errors in proportion.", "The states at the Fermi level are averaged over about 0.1 eV.", "The formation energy is relative to bcc Ta, fcc Pt and fcc Al."], "values": {"formation_energy_eV_per_atom": -0.674, "energy_above_hull_meV_per_atom": 25, "cohesive_energy_eV_per_atom": 6.07, "band_gap_eV": 0.0, "states_at_fermi_level_per_eV_per_atom": 0.39, "unenhanced_sommerfeld_coefficient_mJ_per_K2_per_mol_of_atoms": 0.93, "density_g_per_cm3": 11.43, "volume_Å3_per_atom": 15.44, "magnetic_order": "none", "formation_energy_with_spin_orbit_eV_per_atom": -0.671, "band_gap_with_spin_orbit_eV": 0.0, "states_at_fermi_level_with_spin_orbit_per_eV_per_atom": 0.42, "dimensions_of_bonding": 3, "is_polar": false, "nearest_neighbours_Å": {"Pt–Al": 2.51, "Ta–Ta": 2.92}, "neighbours": {"Ta": "4 Ta (1 at 2.92 and 3 at 3.18 Å), 9 Al (6 at 2.96 and 3 at 2.98 Å) and 3 Pt at 3.02 Å", "Pt": "6 Al at 2.51 Å and 6 Ta at 3.02 Å [icosahedron]", "Al": "2 Pt at 2.51 Å, 4 Al at 2.57 Å and 6 Ta (4 at 2.96 and 2 at 2.98 Å) [icosahedron]"}, "lowest_mixture_of_other_formulas": [{"formula": "Ta2Al", "space_group": "P4_2/mnm", "share_of_atoms": 0.45, "formation_energy_eV_per_atom": -0.302, "structure_is_from": "the Materials Project"}, {"formula": "Pt2Al3", "space_group": "P-3m1", "share_of_atoms": 0.417, "formation_energy_eV_per_atom": -1.083, "structure_is_from": "the Materials Project"}, {"formula": "TaAl3", "space_group": "I4/mmm", "share_of_atoms": 0.133, "formation_energy_eV_per_atom": -0.369, "structure_is_from": "the Materials Project"}], "energy_above_that_mixture_meV_per_atom": -38}, "structure": {"cell": {"a": 5.148, "c": 12.112}, "sites": [["Ta", "6c", 0, 0, 0.3795], ["Pt", "3a", 0, 0, 0], ["Al", "9d", 0.5, 0, 0.5]], "relaxed_in": "r²SCAN", "before_relaxation": {"source": "a calculated one, made by putting other elements into a structure from the Materials Project or the Crystallography Open Database and relaxing it with the learned potential PET-OMat", "space_group": "R-3m", "cell": {"a": 5.189, "c": 12.061}, "sites": [["Ta", "6c", 0, 0, 0.3799], ["Pt", "3a", 0, 0, 0], ["Al", "9d", 0.5, 0, 0.5]]}}, "notes_on_the_results": {"notes": ["The crystal lies 25 meV per atom above another structure of this formula, one from OQMD in space group P6_3/mmc. That structure has a formation energy of −0.699 eV per atom and 15.4 Å³ per atom, and is listed with 12 atoms in its primitive cell. On its own mesh of k-points, that structure's gap is zero in r²SCAN.", "No lower state came from starting with parallel or opposed spins."]}, "run_times": {"relaxation_and_ground_state": ["The learned potential PET-MAD, first guess at the structure, which DFT may not use (6 atoms): 10 s on 4 vCPUs (Intel Xeon).", "r²SCAN single point, 12 runs: from 3 s (6 atoms, 484 k-points, light settings) to 11 s (6 atoms, 7×7×7 k-mesh, spin-polarised, light settings) on 4 vCPUs (AMD EPYC), summing to 86 s.", "r²SCAN single point, 2 runs (12 atoms, spin-polarised, light settings): 10 s (256 k-points) and 10 s (216 k-points) on 16 vCPUs (AMD EPYC).", "r²SCAN relaxation (6 atoms, 432 k-points, 5 steps): 12 s on 4 vCPUs (AMD EPYC).", "r²SCAN single point with band energies (6 atoms, 8×8×8 k-mesh, bands at 247 k-points): 13 s on 4 vCPUs (AMD EPYC).", "r²SCAN single point with density of states (6 atoms, 6×6×6 k-mesh, 12×12×12 k-mesh for the density of states): 11 s on 4 vCPUs (AMD EPYC).", "r²SCAN+SOC single point with density of states (6 atoms, 6×6×6 k-mesh, 12×12×12 k-mesh for the density of states): 11 s on 16 vCPUs (AMD EPYC).", "Together these used 17 vCPU-minutes."]}}